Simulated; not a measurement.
{"formula": "AuSn2", "space_group": "Pbca", "property": "electric field gradients and quadrupole couplings", "method": {"name": "r²SCAN", "program": "dft", "known_error": "These runs use's own PAW data, which differ from the ground state's."}, "notes": ["The gradients are for atoms at rest. Vzz is the tensor's principal value of largest size. A coupling is the size of eQVzz/h, for the isotope's tabulated quadrupole moment Q (Stone, IAEA, INDC(NDS)-0833, 2021). A site's number counts its element's sites in the structure's order.", "Spin–orbit coupling is left out, which can move the gradients at and beside Au and Sn. In our tests it moved some heavy elements' by next to nothing, and Bi's in Bi₂Se₃ by over half.", "The remaining notes are on the crystal's structure and ground state.", "r²SCAN puts grey tin, the reference for Sn, about 0.1 eV per atom too far below white tin, the metal (against the real difference in Mehl et al., arXiv:2010.07168). So a metal's formation energy can be about 0.1 eV too high for each Sn atom, as our fit to measured intermetallics also finds, with a wide scatter. That changes its energy above the hull only where elemental Sn is a competing phase."], "caution": "Some of these results are doubtful; see the notes after them.", "structure": {"cell": {"a": 6.95, "b": 7.071, "c": 12.044}, "sites": [["Au", "8c", 0.0105, 0.118, 0.1188], ["Sn", "8c", 0.1282, 0.0179, 0.6732], ["Sn", "8c", 0.1452, 0.2592, 0.412]], "relaxed_in": "r²SCAN", "starting_structure": "a measured one from the Crystallography Open Database"}, "values": {"sites": {"Au": {"Vzz_1e21_V_per_m2": 13.8, "asymmetry": 0.32, "Vzz_axis": "at 90° to its shortest bond (to Sn)", "isotope": "197Au", "quadrupole_coupling_size_MHz": 183, "highest_NQR_line_MHz": 93.2}, "Sn1": {"Vzz_1e21_V_per_m2": 8.55, "asymmetry": 0.9}, "Sn2": {"Vzz_1e21_V_per_m2": 15.8, "asymmetry": 0.38}}}, "ground_state": {"method": "r²SCAN", "program": "dft", "energy_above_hull_meV_per_atom": 8, "magnetic_order": "none"}, "notes_on_the_results": {"notes": ["By Löwdin's projections in the DFT code, Au's d orbitals hold 9.57 electrons, and dxy + dx²−y² − (dxz + dyz)/2 − dz² is −0.05, with z along the axis of Vzz. These counts move charge from anions to cations, so they compare only between sites with like neighbours, and to about 0.03 electron. A positive imbalance makes Vzz more positive, but uneven p orbitals, which aren't counted, often outweigh it.", "The gradient at Au is less sure than the known error says. Those of linear gold(I) were 11 to 38% too small, and those of square-planar gold(III) up to 1.9 mm/s off, most of all where the measured one is near zero.", "At Sn1 and Sn2, a coarser mesh of k-points may change the gradient by up to a quarter, or by 0.04 × 10²¹ V/m² where it is small.", "Where the asymmetry is near 1, Vzz's sign and axis say little."]}, "run_times": {"this_property": ["r²SCAN single point with electric field gradients (24 atoms, 336 k-points): 78 s on 16 vCPUs (Intel Xeon).", "r²SCAN single point with electric field gradients on a coarser k-mesh as a check (24 atoms, 150 k-points): 70 s on 4 vCPUs (Intel Xeon).", "r²SCAN single point (24 atoms, 150 k-points): 37 s on 16 vCPUs (AMD EPYC).", "Together these used 35 vCPU-minutes."]}}